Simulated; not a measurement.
{"formula": "Sr2SnO4", "space_group": "I4/mmm", "property": "point defect", "of": {"defect": "Sn on Sr's site"}, "method": {"name": "HSE06 supercell at one k-point, with the atoms held where r²SCAN left them after a search in PBEsol, and corrected for its size", "program": "VASP 6.6.1, with our DFT code for the band gap and the permittivities, and pydefect 0.10.1 for the correction", "known_error": "This sort of defect wasn't checked systematically, but donors' levels deeper than 0.1 eV were 0.3 eV from measured ones on average, and anion vacancies' 0.5 eV."}, "notes": ["Charges from +2 to 0 were calculated, in a supercell of 63 atoms whose images lie 10.7 Å apart. There, at one mean-value k-point, away from Γ, VASP relaxed nine defect structures with PBEsol, and then, with r²SCAN, the best at each charge that the defect held. A relaxation stops, often at its first step in the second functional, once it is predicted to gain under 4 meV more in the first or 8 meV in the second, and that gain is counted. One that runs out of steps may have up to 50 meV left. The size correction (after Kumagai and Oba) uses a static permittivity of 12 to 28 by axis.", "VASP then ran HSE06 on three of the defect's structures and on the perfect cell, with the atoms held. Those are the states that were stable in r²SCAN or might become so, and the hybrid hasn't tested any other charge. The valence-band top is the perfect cell's highest level, moved by r²SCAN's step from its k-point to the true top, and the gap of 4.5 eV is HSE06's by our DFT code. These values leave out spin–orbit coupling, which hardly changes the ground state's gap.", "The remaining notes are on the crystal's structure and ground state.", "The gap in r²SCAN is typically 20 to 30% too narrow, by our tests."], "caution": "Some of these results are doubtful; see the notes after them.", "structure": {"cell": {"a": 4.057, "c": 12.622}, "sites": [["Sr", "4e", 0, 0, 0.3537], ["Sn", "2a", 0, 0, 0], ["O", "4c", 0, 0.5, 0], ["O", "4e", 0, 0, 0.1633]], "relaxed_in": "r²SCAN", "starting_structure": "a calculated one from the Materials Project"}, "values": {"host_band_gap_eV": 4.51, "stable_charges": [2, 0], "further_charges_may_be_stable": true, "transition_levels": [{"charges": "+2/0", "above_valence_band_eV": 2.26, "below_conduction_band_eV": 2.24}]}, "ground_state": {"method": "r²SCAN", "program": "our DFT code", "energy_above_hull_meV_per_atom": 6, "magnetic_order": "none"}, "notes_on_the_results": {"notes": ["As the Fermi level rises through the gap, the defect's charge goes from +2 to 0. (+2/0) lies 2.26 eV above the valence-band top and 2.24 eV below the conduction-band bottom. It takes more than one electron at once (negative U), and there the charge +1 lies 0.49 eV higher. No negative state was found to be stable in the gap.", "Counting from the valence-band top, the study from r²SCAN's energies, in the same gap, has (+2/0) at 2.24 eV.", "At a charge of +2, it has 5 O at 2.00 to 2.12 Å, where Sr had 9 O at 2.40 to 2.88 Å (of which 4 O are now 3.32 to 3.35 Å away), and lies 0.3 Å off the site, and 4 O atoms have moved 0.8 Å towards the defect's site. At a charge of 0, it has 3 O at 2.10 to 2.25 Å, where Sr had 9 O at 2.40 to 2.88 Å (of which 6 O are now 3.02 to 3.41 Å away), and lies 0.5 Å off the site.", "No run was made at a negative charge, since the search stops where PBEsol shows no level of the defect's own for more electrons, so such a state isn't ruled out.", "Places off the site weren't searched at a charge of +2, and so small an ion may lie lower at one. Only the nearest neighbours are listed, so longer bonds may be left out.", "HSE06 often makes so wide a gap too narrow, by a few tenths of an eV or, in the widest, by over 2 eV, so levels may lie further from one edge or both than is given, and one just inside the true gap may be missed.", "The remaining notes are on the crystal's structure and ground state.", "The crystal lies 6 meV per atom above another structure of this formula, one from the Materials Project in space group P4_2/ncm."]}, "run_times": {"this_property": ["Our DFT code, r²SCAN single point (7 atoms, 100 k-points): 3 s on 4 vCPUs (AMD EPYC).", "Our DFT code, HSE06 single point with band energies (7 atoms, 75 k-points, bands at 2 k-points): 16 s on 16 vCPUs (AMD EPYC).", "Our DFT code, r²SCAN single point with band energies (7 atoms, 243 k-points, bands at 4 k-points): 4 s on 4 vCPUs (AMD EPYC).", "Our DFT code, r²SCAN DFPT Γ-point phonons, permittivity and Born charges with their ground state (7 atoms, 100 k-points, further k-points of its own for the field's response): 16 s on 4 vCPUs (AMD EPYC).", "pydefect, finite-size charge corrections, 8 runs: 2 to 3 s each on 4 vCPUs (AMD EPYC), summing to 21 s.", "Its runs, timed or not, include those on the perfect crystal, and the semilocal search for the defect's structures."]}}